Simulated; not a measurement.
{"formula": "YbFe2O4", "space_group": "R-3m", "property": "a calculation that gave no result", "of": "relaxed structure and ground state", "method": {"name": "optB86b-vdW", "program": "VASP 6.6.1", "in_general": "The crystal is relaxed with density functional theory in VASP, a plane-wave PAW code, using optB86b-vdW, a nonlocal van der Waals functional, with spin. DFT starts from a learned potential's guess (PET-MAD or PET-OMat) where that lies near the starting structure, and from the starting structure too where the guess goes far. A few collinear magnetic orders are tried wherever a moment survives, and the relaxation keeps the starting symmetry unless such an order lowers it. All this is at 0 K, for perfectly ordered crystals, without zero-point energy, spin–orbit coupling or a Hubbard U. VASP gives the energies, forces and stresses, and our own optimiser moves the atoms and the cell, with the stress corrected for the finite cutoff."}, "notes": ["Its times may leave out other runs that it had begun."], "structure": {"relaxed_in": null, "starting_structure": "a measured one from the Crystallography Open Database", "before_relaxation": {"space_group": "R-3m", "cell": {"a": 3.455, "c": 25.054}, "sites": [["Yb", "3a", 0, 0, 0], ["Fe", "6c", 0, 0, 0.215], ["O", "6c", 0, 0, 0.1292], ["O", "6c", 0, 0, 0.2925]]}}, "notes_on_the_results": {"notes": ["The electrons did not reach self-consistency."]}, "run_times": {"this_calculation": ["VASP, optB86b-vdW single point, 21 runs: from 84 s (7 atoms, 100 k-points, spin-polarised, light settings) to 4.4 h (14 atoms, 392 k-points, spin-polarised) on 16 vCPUs, summing to 13 h.", "The learned potential PET-OMat, finite-difference Hessian to precondition DFT's relaxation, 6 runs: from 11 s (14 atoms) to 13 s (7 atoms) on 4 vCPUs (AMD EPYC), summing to 70 s.", "VASP, optB86b-vdW relaxation, 2 runs (spin-polarised): 2.0 h (7 atoms, 338 k-points, 22 steps) and 2.7 h (14 atoms, 135 k-points, 6 steps) on 16 vCPUs (AMD EPYC).", "VASP, optB86b-vdW single point, with its SCF unconverged, 7 runs (14 atoms, spin-polarised): from 81 min (100 k-points, light settings) to 4.8 h (392 k-points) on 16 vCPUs, summing to 23 h.", "VASP, check of an input that wasn't run, unfinished, 7 runs: 1 to 3 s each on 16 vCPUs, summing to 15 s.", "VASP, optB86b-vdW relaxation, with its SCF unconverged, 5 runs (14 atoms, 135 k-points, spin-polarised): 96 min to 4.7 h each on 16 vCPUs, summing to 12 h.", "VASP, optB86b-vdW relaxation, unfinished, 2 runs (14 atoms, spin-polarised): 6.0 h (120 k-points) and 6.0 h (392 k-points) on 16 vCPUs (Intel Xeon).", "Together these used 1033 vCPU-hours."]}}